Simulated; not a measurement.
{"formula": "InCl3", "space_group": "R-3", "property": "relaxed structure and formation energy", "method": {"name": "r²SCAN+rVV10", "program": "dft", "known_error": "On layered crystals in our tests, it missed measured formation enthalpies by 0.08 eV per atom and volumes by 1.9% on average. Its competing phases and elements may have used any of our builds. Put on one zero, their energies agreed within 0.13 meV per atom in nine of ten, but about one magnetic run in fifty ended in another state."}, "notes": ["A learned potential took the relaxation's first steps, and DFT finished it. No distortion of lower symmetry was looked for, except any that an order of spins or orbitals brings, so the crystal may be unstable against one.", "The hull is built from a list of measured and predicted phases of these elements, in the same method. Most of those were relaxed by a learned potential and then loosely by DFT, which in a few left the potential's cell as it was.", "The formation energy is relative to fcc In and Cl₂ molecules.", "The gap of a halide in r²SCAN+rVV10 is typically 25 to 35% too narrow, by our tests."], "structure": {"cell": {"a": 6.402, "c": 17.746}, "sites": [["In", "6c", 0, 0, 0.1664], ["Cl", "18f", 0.0008, 0.3511, 0.4189]], "relaxed_in": "r²SCAN+rVV10", "before_relaxation": {"source": "a calculated one from the Open Quantum Materials Database", "space_group": "R-3", "cell": {"a": 6.5, "c": 18.789}, "sites": [["In", "6c", 0, 0, 0.1667], ["Cl", "18f", 0.0003, 0.3566, 0.4223]]}}, "values": {"formation_energy_eV_per_atom": -1.461, "energy_above_hull_meV_per_atom": 0, "cohesive_energy_eV_per_atom": 3.11, "band_gap_eV": 4.23, "gap_is_direct": false, "least_direct_gap_eV": 4.25, "density_g_per_cm3": 3.5, "volume_Å3_per_atom": 26.25, "magnetic_order": "none", "dimensions_of_bonding": 2, "is_polar": false, "nearest_neighbours_Å": {"In–Cl": 2.53}, "neighbours": {"In": "6 Cl at 2.53 Å [InCl₆ octahedron, angles 86 to 92°]", "Cl": "2 In at 2.53 Å (94° apart)"}, "shortest_distances_of_other_pairs_Å": {"In–In": 3.7}, "lowest_mixture_of_other_formulas": [{"formula": "In3Cl7", "space_group": "Pna2_1", "share_of_atoms": 0.833, "formation_energy_eV_per_atom": -1.288, "structure_is_by_analogy": true}, {"formula": "Cl2", "space_group": "Cmce", "share_of_atoms": 0.167, "formation_energy_eV_per_atom": -0.207, "structure_is_from": "the Materials Project"}], "energy_above_that_mixture_meV_per_atom": -353}, "measured": ["Measured on InCl3 (C2/m): cohesive energy 2.92 eV per atom (heats of formation).", "Measured on InCl3 (C2/m): density 3.46 g/cm³ (298 K).", "Measured on InCl3 (C2/m): density 3.45 g/cm³.", "Measured on InCl3 (C2/m): formation enthalpy -128.4 kcal/mol (298 K).", "Measured on InCl3 (C2/m): formation enthalpy -128.4 kcal/mol, or -1.392 eV/atom (298 K)."], "notes_on_the_results": {"notes": ["Through its 6 Cl, In shares edges with 3 In.", "The strongest bonds, judged by their lengths, form layers, and the shortest contact between those is Cl–Cl at 3.68 Å.", "Another structure of this formula, one built by analogy with a form of TlCl₃, in space group C2/m, is level with the crystal, and has nearly the same volume.", "No moments survive from a start with parallel spins.", "The band gap is indirect, from a point near k = (0.29, −0.12, 0.27) to Γ. The least direct gap lies at Γ. Here k is in the reciprocal axes of the conventional cell."]}, "run_times": {"relaxation_and_ground_state": ["The learned potential PET-MAD, first guess at the structure, which DFT may not use (8 atoms): 8 s on 4 vCPUs (AMD EPYC).", "r²SCAN+rVV10 single point (8 atoms, 50 k-points, spin-polarised): 14 s on 4 vCPUs (Intel Xeon).", "r²SCAN+rVV10 relaxation (8 atoms, 50 k-points, 7 steps): 13 s on 4 vCPUs (Intel Xeon).", "r²SCAN+rVV10 relaxation (8 atoms, 6×6×6 k-mesh, 2 steps): 5 s on 16 vCPUs (AMD EPYC).", "r²SCAN+rVV10 single point with band energies, 3 runs (8 atoms, 4×4×4 k-mesh): from 9 s (bands at 15 k-points) to 17 s (bands at 56 k-points) on 4 vCPUs (Intel Xeon), summing to 39 s.", "Together these used 6.3 vCPU-minutes."]}}